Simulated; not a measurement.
{"formula": "Ba2MnO3", "space_group": "C2/c", "property": "electronic permittivity and Born charges", "method": {"name": "HSE06 perturbation theory, with the ions held, on the structure from r²SCAN+U (U = 1.7 eV on Mn), in its magnetic order and averaged over that order's domains", "program": "dft", "known_error": "In our tests of HSE06 on 15 magnetic insulators, beside four in which it gave no value or didn't finish, the electronic permittivity was typically 6% from the measured one, and no crystal's mean error was much over 10%, except in two compounds of Eu, whose values were 20 and 51% too high."}, "notes": ["The indices and the reflectance, at normal incidence, hold well below the gap and above the vibrations, and the polarisability is by Clausius and Mossotti's relation. A single permittivity is a mean over directions, and the single index and the reflectance follow from the mean electronic permittivity. The principal indices are listed lowest first, and the birefringence is their spread.", "Tensors have x along a and y in the plane of a and b, and a Born tensor is that of the atom at its site's listed position, with a row for each direction of the field. An element's sites are numbered in the structure's order.", "The structure's stability wasn't tested in HSE06.", "The remaining notes are on the crystal's structure and ground state.", "A measured crystal that otherwise matches it is reported with a distortion to a lower symmetry, which the calculated one lacks.", "In our tests on oxides of divalent Mn or Ni, the gap in r²SCAN with a U was mostly too narrow, by up to 1.8 eV.", "r²SCAN+U can choose the wrong magnetic order, or give one to a crystal that really has none."], "caution": "Some of these results are doubtful; see the notes after them.", "values": {"electronic_permittivity": 4.01, "refractive_index": 2.0, "principal_refractive_indices": [1.991, 2.008, 2.01], "birefringence": 0.019, "reflectance_below_the_gap": 0.112, "electronic_polarisability_Å3_per_formula_unit": 12.8, "electronic_permittivity_tensor": [[3.97, 0, -0.01], [0, 4.03, 0], [-0.01, 0, 4.04]], "born_charges_e": [{"site": "Ba1", "mean": 2.73, "tensor": [[2.59, -0.11, 0.1], [-0.12, 2.82, 0.04], [0.11, 0.05, 2.77]]}, {"site": "Ba2", "mean": 2.71, "tensor": [[2.58, 0.08, -0.07], [0.06, 2.64, -0.14], [-0.07, -0.14, 2.91]]}, {"site": "Mn", "mean": 1.71, "tensor": [[1.49, -0.3, -0.09], [-0.26, 1.98, -0.06], [-0.06, -0.03, 1.67]]}, {"site": "O1", "mean": -2.34, "tensor": [[-2.92, 0, 0.51], [0, -1.8, 0], [0.39, 0, -2.28]]}, {"site": "O2", "mean": -2.2, "tensor": [[-2.02, 0, -0.27], [0, -2.4, 0], [-0.24, 0, -2.16]]}, {"site": "O3", "mean": -2.39, "tensor": [[-2.12, -0.01, -0.03], [-0.04, -2.75, 0.19], [-0.04, 0.26, -2.3]]}, {"site": "O4", "mean": -2.5, "tensor": [[-2.06, 0.04, -0.03], [0.04, -2.6, 0.19], [-0.02, 0.2, -2.83]]}]}, "structure": {"cell": {"a": 5.825, "b": 11.6, "c": 12.696, "beta": 93.76}, "sites": [["Ba", "8f", 0.2292, 0.2056, 0.3498], ["Ba", "8f", 0.2353, 0.1052, 0.9262], ["Mn", "8f", 0.2156, 0.4967, 0.8323], ["O", "4e", 0, 0.005, 0.25], ["O", "4e", 0, 0.3929, 0.25], ["O", "8f", 0.1842, 0.3268, 0.8683], ["O", "8f", 0.2276, 0.0979, 0.5357]], "relaxed_in": "r²SCAN+U (U = 1.7 eV on Mn)", "starting_structure": "a measured one from the Crystallography Open Database"}, "ground_state": {"method": "r²SCAN+U", "program": "dft", "energy_above_hull_meV_per_atom": 0, "magnetic_order": "antiferromagnetic"}, "notes_on_the_results": {"notes": ["The field's k-mesh was a little too coarse. So HSE06's response is corrected by half of the change that PBEsol+U shows from that mesh to a converged one, since HSE06's electronic permittivity changed by about that share in our tests. Uncorrected, the mean electronic permittivity is 3.98.", "The remaining notes are on the crystal's structure and ground state.", "The crystal's relaxation began in space group Cc with 24 atoms in the primitive cell, and ended within 0.03 Å of the higher symmetry of space group C2/c."]}, "run_times": {"this_property": ["HSE06 single point (24 atoms, 12 k-points, spin-polarised): 57 s on 16 vCPUs (AMD EPYC).", "HSE06 DFPT permittivity and Born charges with their ground state (24 atoms, 12 k-points, spin-polarised): 34 min on 32 vCPUs (AMD EPYC).", "PBEsol+U single point (24 atoms, 24 k-points, spin-polarised): 28 s on 4 vCPUs (AMD EPYC).", "PBEsol+U single point (24 atoms, 120 k-points, spin-polarised): 36 s on 16 vCPUs (AMD EPYC).", "PBEsol+U single point with band energies, 2 runs (24 atoms, 120 k-points, spin-polarised): 52 s (bands at 22 k-points) and 96 s (bands at 80 k-points) on 16 vCPUs (AMD EPYC).", "PBEsol+U DFPT permittivity and Born charges with their ground state, 2 runs (24 atoms, spin-polarised): 2.3 min (12 k-points) and 8.0 min (40 k-points, 160-point k-mesh for the field's response in a reduced basis) on 16 vCPUs (AMD EPYC).", "Together these used 22 vCPU-hours."]}}